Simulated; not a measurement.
{"formula": "ZnZrO3", "space_group": "R-3c", "property": "electronic permittivity and Born charges", "method": {"name": "HSE06 perturbation theory, with the ions held, on the structure from r²SCAN", "program": "dft", "known_error": "In our tests of HSE06 on 19 crystals without moments, the electronic permittivity was typically 2% from the measured one, and at worst 35% too low."}, "notes": ["The indices and the reflectance, at normal incidence, hold well below the gap and above the vibrations, and the polarisability is by Clausius and Mossotti's relation. A single permittivity is a mean over directions, and the single index and the reflectance follow from the mean electronic permittivity. The principal indices are listed lowest first, and the birefringence is their spread.", "Tensors have x along a and y in the plane of a and b, and a Born tensor is that of the atom at its site's listed position, with a row for each direction of the field.", "The remaining notes are on the crystal's structure and ground state.", "The gap in r²SCAN is typically 20 to 30% too narrow, by our tests."], "caution": "Some of these results are doubtful; see the notes after them.", "structure": {"cell": {"a": 5.346, "c": 14.573}, "sites": [["Zn", "6a", 0, 0, 0.25], ["Zr", "6b", 0, 0, 0], ["O", "18e", 0.3575, 0, 0.25]], "relaxed_in": "r²SCAN", "starting_structure": "a guess, made by putting other elements into a known structure and scaling its cell"}, "values": {"electronic_permittivity": 4.24, "refractive_index": 2.06, "principal_refractive_indices": [2.033, 2.073, 2.073], "birefringence": 0.04, "reflectance_below_the_gap": 0.12, "electronic_polarisability_Å3_per_formula_unit": 7.45, "electronic_permittivity_tensor": [[4.3, 0, 0], [0, 4.3, 0], [0, 0, 4.13]], "born_charges_e": [{"site": "Zn", "mean": 2.18, "tensor": [[2.37, 0, 0], [0, 2.37, 0], [0, 0, 1.79]]}, {"site": "Zr", "mean": 5.71, "tensor": [[5.67, -0.29, 0], [0.29, 5.67, 0], [0, 0, 5.79]]}, {"site": "O", "mean": -2.63, "tensor": [[-2.3, 0, 0], [0, -3.06, -1.2], [0, -1.22, -2.53]]}]}, "ground_state": {"method": "r²SCAN", "program": "dft", "energy_above_hull_meV_per_atom": 98, "magnetic_order": "none"}, "notes_on_the_results": {"notes": ["The structure's stability wasn't tested in HSE06. In r²SCAN a vibration at Γ is imaginary, at 41i cm⁻¹."]}, "run_times": {"this_property": ["HSE06 single point (10 atoms, 25 k-points): 9 s on 16 vCPUs (AMD EPYC).", "HSE06 DFPT permittivity and Born charges with their ground state, 2 runs (10 atoms): 2.1 min (25 k-points) and 3.3 min (108 k-points) on 16 vCPUs (AMD EPYC).", "Together these used 90 vCPU-minutes."]}}